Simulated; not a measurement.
{"formula": "Co2F5", "space_group": "Cc", "property": "band gap and magnetic moments under pressure", "method": {"name": "r²SCAN+U (U = 2.3 eV on Co), from cells of slightly less and more volume with the shape and atoms relaxed, at 0 K", "program": "dft", "known_error": "In our tests of r²SCAN on nine mostly stiff crystals without moments, the gap's dE/d ln V was on average 1.0 eV from the measured one and its dE/dP 7 meV per GPa, though a soft crystal's error per GPa can be many times that, and those tests say nothing of a magnet's slopes."}, "notes": ["The remaining notes are on the crystal's structure and ground state.", "In our tests on five chlorides and bromides, the gap in r²SCAN with a U was up to 1.5 eV too narrow. We have tested no fluoride, whose gap may be several eV too narrow.", "r²SCAN+U can choose the wrong magnetic order, or give one to a crystal that really has none.", "With a U, an order of the d orbitals can distort a crystal far more than it really does."], "values": {"gap_slope_with_pressure_meV_per_GPa": -23.9, "gap_slope_with_log_volume_eV": 1.29, "least_direct_gap_slope_with_log_volume_eV": 1.29, "log_moment_slope_with_log_volume": 0.03, "hydrostatic_bulk_modulus_GPa": 54.0}, "structure": {"cell": {"a": 4.821, "b": 9.83, "c": 7.295, "beta": 109.26}, "sites": [["Co", "4a", 0, 0.0231, 0], ["Co", "4a", 0.1394, 0.2735, 0.7813], ["F", "4a", 0.1175, 0.4146, 0.9377], ["F", "4a", 0.2308, 0.1314, 0.6499], ["F", "4a", 0.3311, 0.3265, 0.325], ["F", "4a", 0.3661, 0.1584, 0.0325], ["F", "4a", 0.4572, 0.3987, 0.7482]], "relaxed_in": "r²SCAN+U (U = 2.3 eV on Co)", "starting_structure": "a calculated one from the Open Quantum Materials Database"}, "ground_state": {"method": "r²SCAN+U", "program": "dft", "energy_above_hull_meV_per_atom": 65, "band_gap_eV": 1.05, "magnetic_order": "antiferromagnetic"}, "notes_on_the_results": {"notes": ["With 2% less and more volume (steps of 0.02 in ln V), and the shape and atoms relaxed, in the same magnetic order, the pressure changes by +1.17 and −0.99 GPa, which is a bulk modulus of 54.0 GPa. Each 1% of volume changes a by 0.80%, b by 0.06% and c by 0.24%, and the angles too.", "The r²SCAN+U gap changes by −25 meV when squeezed and by +26 meV when stretched, so dE/d ln V is 1.29 eV and dE/dP is −23.9 meV per GPa.", "The least direct gap changes by −26 meV when squeezed and by +26 meV when stretched, so its dE/d ln V is 1.29 eV and its dE/dP is −23.8 meV per GPa.", "The integral of the spin density's size, which is 0.97 μB per atom, changes by −0.07% when squeezed and by +0.06% when stretched, so d ln m/d ln V is 0.03.", "The remaining notes are on the crystal's structure and ground state.", "The crystal's relaxation began in space group Fdd2 with 14 atoms in the primitive cell, and didn't keep that symmetry.", "Against the structure on which the magnetic orders were first compared, the lowest one's relaxation shifts atoms by up to 0.10 Å."]}, "run_times": {"this_property": ["r²SCAN+U relaxation in a fixed cell, 9 runs (28 atoms, 140 k-points, spin-polarised): from 2.5 min (2 steps) to 10 min (9 steps) on 16 vCPUs (AMD EPYC), summing to 58 min.", "r²SCAN+U single point, 3 runs (14 atoms, 280 k-points, spin-polarised): 36 to 42 s each on 16 vCPUs (AMD EPYC), summing to 2.0 min.", "r²SCAN+U single point with band energies, 3 runs (14 atoms, 280 k-points, spin-polarised): from 43 s to 78 s (both of those: bands at 92 k-points) on 16 vCPUs, summing to 3.2 min.", "Together these used 17 vCPU-hours."]}}